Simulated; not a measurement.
{"formula": "Sc2NiZn16", "space_group": "R3m", "property": "plasma frequency and Fermi velocity", "method": {"name": "r²SCAN", "program": "The DFT code and BoltzTraP2 26.3.1", "known_error": "In our tests on 28 metals, its plasma frequencies missed the measured ones by 13% in the median and were mostly too high, most of all in the magnets Fe and FeSn, at 1.7 and 2.6 times the measured."}, "notes": ["BoltzTraP2 interpolated the bands from 1794 irreducible k-points. The sums over the Fermi surface are at 300 K, without spin–orbit coupling. The plasma frequency is Drude's, unscreened. All electrons are taken to have one mean free path λ, which isn't calculated. Correlations that make electrons heavier are left out."], "values": {"plasma_frequency_eV": 3.45, "rms_fermi_velocity_1e5_m_per_s": 4.19, "resistivity_times_mean_free_path_1e-16_ohm_m2": 19.0, "lowest_plasma_frequency_eV": 3.25, "highest_plasma_frequency_eV": 3.82, "resistivity_times_mean_free_path_along_best_axis_1e-16_ohm_m2": 15.7, "resistivity_times_mean_free_path_along_worst_axis_1e-16_ohm_m2": 21.2}, "structure": {"cell": {"a": 8.679, "c": 12.806}, "sites": [["Sc", "3a", 0, 0, 0], ["Sc", "3a", 0, 0, 0.3391], ["Ni", "3a", 0, 0, 0.5664], ["Zn", "3a", 0, 0, 0.7635], ["Zn", "9b", 0.1624, 0.8376, 0.4985], ["Zn", "9b", 0.1649, 0.8351, 0.1493], ["Zn", "9b", 0.173, 0.827, 0.8483], ["Zn", "18c", 0.0384, 0.3714, 0.331]], "relaxed_in": "r²SCAN", "starting_structure": "a calculated one from the Alexandria database"}, "ground_state": {"method": "r²SCAN", "program": "dft", "energy_above_hull_meV_per_atom": 23, "magnetic_order": "none"}, "notes_on_the_results": {"notes": ["The plasma frequency is 3.25 eV in the ab plane and 3.82 along c, with a root mean square of 3.45. On their own k-mesh, these sums have 0.38 states per eV and atom at the Fermi level.", "The resistivity times λ is 21.2 × 10⁻¹⁶ Ω m² in the ab plane and 15.7 along c, with a harmonic mean of 19.0."]}, "run_times": {"this_property": ["r²SCAN single point with band energies, 9 runs (19 atoms, 175 k-points): from 24 s (bands at 44 k-points) to 4.8 min (bands at 1,794 k-points) on 16 vCPUs (AMD EPYC), summing to 14 min.", "BoltzTraP2, band interpolation and Boltzmann transport, 5 runs (19 atoms, 6 bands): from 3 s (44 irreducible k-points) to 22 s (1,794 irreducible k-points) on 4 vCPUs (AMD EPYC), summing to 38 s.", "Together these used 3.7 vCPU-hours."]}}